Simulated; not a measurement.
{"formula": "Sc2InP", "space_group": "R-3m", "property": "orbital make-up of the electronic states", "method": {"name": "r²SCAN, with Löwdin's projections of the states", "program": "our DFT code", "known_error": "In our tests on 61 crystals, our DFT code and VASP agreed within 0.05 eV on a centre and 1 point on a share nine times in ten, but another choice of orbitals often changes a share by 10 to 60% of itself, and typically moves a centre by 0.1 eV, or by 0.3 for an early metal's d and 0.7 for a metal's p."}, "notes": ["Our DFT code projects the states on free atoms' orbitals, made orthogonal by Löwdin's method, and our own script averages over energy, so counts and shares are approximate.", "A shell's centre is the mean energy of the middle 80% of its filled states, over all its element's atoms, and its marks are the means around their 10% and 90% points. Its count includes its share of the bonds, so a formally empty shell has one too.", "Energies are from the Fermi level, and states are counted down to −17 eV. A shell may have gaps between its marks, so its centre is a mean and needn't be a level. Weight in a distant band can pull a mark far out, and the centre too.", "Densities of states are of both spins, and are converged to about 5%, except beside narrow peaks and in dips. Those at the Fermi level are averaged over about 0.1 eV, so beside a steep edge they take in its tail.", "The rest of the states lies in shells that aren't named, such as most elements' outer s, or in no orbital, as between the atoms. Most metals' empty p shells aren't projected on, so their neighbours' counts and shares take in part of that weight.", "The d shell of Sc is wide enough to take in part of the neighbours' states, so its weight in the filled states and at the Fermi level can be too high.", "These states are calculated without spin–orbit coupling, which would split In 5p."], "values": {"filled_shells": {"Sc 3d": {"electrons_per_atom": 1.8, "centre_eV": -2.14, "lower_mark_eV": null, "upper_mark_eV": -0.3}, "In 5s": {"electrons_per_atom": 1.4, "centre_eV": -5.14, "lower_mark_eV": -7.0, "upper_mark_eV": -2.7}, "In 5p": {"electrons_per_atom": 2.3, "centre_eV": -1.75, "lower_mark_eV": -5.4, "upper_mark_eV": -0.5}, "P 3p": {"electrons_per_atom": 4.0, "centre_eV": -3.21, "lower_mark_eV": -4.5, "upper_mark_eV": -1.9}}, "states_at_the_fermi_level_per_eV_per_atom": 0.49, "mean_states_per_eV_per_atom_in_ranges_from_the_fermi_level": {"−1.5 to 0 eV": 0.56, "−0.3 to 0 eV": 0.45, "0 to 0.3 eV": 0.53, "0 to 1.5 eV": 0.56}, "shares_at_the_fermi_level_percent": {"Sc 3d": 69, "In 5p": 22, "P 3p": 2, "In 5s": 1, "the rest": 5}, "states_at_the_fermi_level_per_eV_per_atom_of_its_element": {"Sc 3d": 0.68, "In 5s": 0.029, "In 5p": 0.43, "P 3p": 0.044}}, "structure": {"cell": {"a": 3.65, "c": 22.815}, "sites": [["Sc", "6c", 0, 0, 0.232], ["In", "3a", 0, 0, 0], ["P", "3b", 0, 0, 0.5]], "relaxed_in": "r²SCAN", "starting_structure": "a calculated one from the Alexandria database"}, "ground_state": {"method": "r²SCAN", "program": "our DFT code", "energy_above_hull_meV_per_atom": 61, "magnetic_order": "none"}, "notes_on_the_results": {"notes": ["Part of Sc 3d lies far down, among the s bands, which pull its lower mark down to −6.2 eV, so that isn't given as a value.", "Within 1.5 eV of the Fermi level the density of states, per eV and atom and averaged over about 0.1 eV, is highest (1.17) at the upper end of that range. Within 1.5 eV of the Fermi level it is lowest (0.35) at −0.40 eV."]}, "run_times": {"this_property": ["Our DFT code, r²SCAN single point with density of states (4 atoms, 11×11×11 k-mesh, 21×21×21 k-mesh for the density of states): 17 s on 16 vCPUs (AMD EPYC)."]}}